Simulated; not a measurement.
{"formula": "Tl3LaNp2Te6", "space_group": "C2/m", "property": "Bader charges", "method": {"name": "r²SCAN+rVV10, with Bader's analysis of the density", "program": "our DFT code", "known_error": "In our tests on over 100 crystals, our DFT code's and VASP's mean charges of an element differed by 0.01 e in the median, and by about 0.3 e at most, in perchlorates, where our DFT code's match a calculation with all the electrons."}, "notes": ["A Bader charge is not an oxidation state: in a salt it's usually smaller, and in an alloy it also counts how the atoms share the space.", "Our own script averages the atoms' charges, and gives any maximum of the density on a bond between two like atoms of a non-metal or metalloid to those atoms.", "The values leave out spin–orbit coupling.", "The remaining notes are on the crystal's structure and ground state.", "A partly filled 5f shell has several states in r²SCAN, and a calculation can end in one that is up to 0.1 eV per atom above the lowest, with another gap and another ranking of the magnetic orders.", "The ground state's moments on neptunium are the spins alone, without the orbital moments that spin–orbit coupling brings. The real moments on neptunium, and their order, may be quite different, or they may vanish.", "The ground state leaves out spin–orbit coupling, which may narrow its gap.", "With moments on an open 5f shell, the gap in r²SCAN+rVV10 was typically one to two thirds of HSE06's in our tests, both without spin–orbit coupling, which may narrow them.", "r²SCAN+rVV10 can choose the wrong magnetic order, or give one to a crystal that really has none."], "structure": {"cell": {"a": 7.909, "b": 13.697, "c": 8.451, "beta": 108.18}, "sites": [["Tl", "2a", 0, 0, 0], ["Tl", "4g", 0, 0.3346, 0], ["La", "2d", 0, 0.5, 0.5], ["Np", "4h", 0, 0.1669, 0.5], ["Te", "4i", 0.2348, 0, 0.7208], ["Te", "8j", 0.2436, 0.3307, 0.7225]], "relaxed_in": "r²SCAN+rVV10", "starting_structure": "a calculated one from the Alexandria database"}, "values": {"mean_charges_e": {"Tl": 0.49, "La": 1.71, "Np": 1.65, "Te": -1.08}, "mean_basin_volumes_Å3": {"Tl": 32.6, "La": 23.7, "Np": 24.2, "Te": 44.2}}, "ground_state": {"method": "r²SCAN+rVV10", "program": "our DFT code", "energy_above_hull_meV_per_atom": 0, "magnetic_order": "antiferromagnetic"}, "run_times": {"this_property": ["Our DFT code, r²SCAN+rVV10 single point with Bader charges (24 atoms, 50 k-points, spin-polarised): 3.8 min on 16 vCPUs (Intel Xeon)."]}}